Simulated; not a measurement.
{"material": "amorphous Ge₃₃Te₄₀Se₂₇", "nominal_atomic_percent": {"Ge": 33.0, "Se": 27.0, "Te": 40.0}, "how_its_cells_were_made": "A learned potential (a NEP) cooled 6 melts of about 100 atoms (starting temperature 1200 K) at 0.7 K/ps, under 0.3 GPa, and another, PET-MAD, annealed them. VASP, in r²SCAN+rVV10 without spin, then relaxed each glass's atoms and volume at 0 K. The melts were cooled under a load, which was chosen to bring six trial glasses near their measured densities. So fast a quench leaves more disorder than a real glass has, and the composition may really crystallise or unmix.", "cells": 6, "density": {"method": "The volume that VASP's r²SCAN+rVV10 gave after the learned potential's quench.", "known_error": "It was about 4% under the measured density in 32 chalcogenide glasses and films.", "g_per_cm3": 4.97}, "thermal_conductivity": {"method": "Calculated by the harmonic theory of Allen and Feldman, in r²SCAN+rVV10 without spin, by our plane-wave PAW DFT code. That relaxed each cell's atoms again at its volume, to 0.003 eV/Å, and found its force constants by perturbation theory, at 300 eV and Γ. They were interpolated to 4×4×4 wavevectors, with the long-ranged forces of the Born charges. Those forces are left out in cell 6, where the filled and empty levels at that k-point, which may be a defect's, lie within 0.5 eV, and the levels there are smeared by 0.05 eV. A mode's diffusivity sums its couplings to the others by the heat flux, and we gave that sum's delta function a Gaussian's standard deviation of 0.33 to 0.34 meV, which is four spacings of the lower half of the modes. The modes have Bose–Einstein statistics, and the structure is frozen at every temperature. Anharmonicity, the long free paths of sound waves, any electrons' heat and a film's interfaces are left out.", "known_error": "It usually reads low, and it failed its check on changes. For about 35 chalcogenide glasses and films at room temperature, it gave a median of about 0.75 of the measured value, and 0.6 to 1.15 for eight in ten. Most bulk selenides read about 0.7, as did Ge₂Sb₂Te₅, the best-measured film, while one laboratory's films and two Te-rich glasses mostly read high. It followed the changes among bulk Ge–Ga–Se glasses, but among like tellurides it did worse than assuming none. Other temperatures are unchecked, and many such glasses soften or crystallise below 600 K.", "numerical_tests": "In tests on about ten chalcogenide cells, another k-point moved the value at 300 K by up to 4%, and the recommended 500 eV by about 1% at most. Leaving out the Born charges' forces lowered it by 2 to 6%. VASP's force constants, with our own sum, gave 7% more in one cell. Twice the atoms moved GeSe₂'s by −1 ± 3%.", "cautions": ["Some of these results are doubtful; see the notes after them."], "at_300_k_w_per_m_k": 0.132, "its_standard_error_over_the_cells": 0.002, "by_cell_at_300_k_w_per_m_k": {"1": 0.138, "2": 0.124, "3": 0.132, "4": 0.131, "5": 0.134, "6": 0.133}, "thermal_diffusivity_at_300_k_mm2_per_s": 0.107, "by_temperature_w_per_m_k": {"100 K": 0.123, "150 K": 0.128, "200 K": 0.13, "250 K": 0.131, "300 K": 0.132, "400 K": 0.133, "500 K": 0.133, "600 K": 0.133}, "notes_on_the_results": {"cautions": ["In cells 1 and 2, some interpolated modes away from Γ are imaginary, and are left out."]}}, "minimum_thermal_conductivity": {"method": "Cahill and Pohl's formula, for comparison, with the speeds of sound from Voigt's averages of VASP's r²SCAN+rVV10 elastic constants. For those a learned potential proposed how the ions follow a strain.", "known_error": "It reads high. For about 35 chalcogenides, the value at 300 K was a median 1.3 times the measured one, and 1.1 to 2.1 for eight in ten. Such cells' Young's moduli average about 14% under the measured ones, so the speeds are probably a little low.", "longitudinal_and_transverse_speeds_km_per_s": [2.27, 1.23], "at_300_k_w_per_m_k": 0.26, "at_high_temperature_w_per_m_k": 0.26}, "thermodynamics": {"method": "Our harmonic sums over the same r²SCAN+rVV10 modes of our DFT code, at constant volume.", "known_error": "They weren't checked against measurements. They leave out anharmonicity, expansion, the glass transition and the configurational entropy.", "heat_capacity_j_per_g_k": {"100 K": 0.192, "150 K": 0.223, "200 K": 0.237, "250 K": 0.244, "300 K": 0.248, "400 K": 0.253, "500 K": 0.255, "600 K": 0.256}, "vibrational_entropy_at_300_k_j_per_k_and_mole_of_atoms": 44.2, "zero_point_energy_mev_per_atom": 23.5}, "vibrations": {"method": "Our sums over the same harmonic r²SCAN+rVV10 modes and Allen–Feldman diffusivities of our DFT code, with the cells pooled. A participation ratio is 1 where all atoms share a mode's energy equally.", "known_error": "They weren't checked against measurements. In four cells of various glasses, VASP's wavenumbers agreed within about 5 cm⁻¹ (root mean square). So small a cell describes the lowest band poorly, and overstates a localised mode's participation ratio.", "columns": ["per cent of the modes", "their mean diffusivity in mm²/s", "per cent of the conductivity at 300 K", "their mean participation ratio at Γ", "per cent of the infrared intensity at Γ, by the Born charges of cells 1, 2, 3, 4 and 5"], "by_wavenumber_per_cm": {"0 to 20": [2.8, 0.476, 13.1, 0.36, 0.7], "20 to 40": [10.1, 0.265, 26.0, 0.41, 2.6], "40 to 60": [13.0, 0.192, 24.1, 0.43, 3.7], "60 to 80": [13.0, 0.136, 17.1, 0.45, 4.6], "80 to 100": [10.7, 0.09, 9.3, 0.39, 5.6], "100 to 120": [6.4, 0.052, 3.2, 0.27, 5.5], "120 to 140": [4.5, 0.024, 1.0, 0.16, 4.0], "140 to 160": [5.6, 0.02, 1.0, 0.13, 5.7], "160 to 180": [6.0, 0.018, 1.0, 0.12, 6.8], "180 to 200": [4.4, 0.016, 0.6, 0.09, 8.1], "200 to 220": [5.1, 0.017, 0.8, 0.1, 10.3], "220 to 240": [5.8, 0.025, 1.3, 0.13, 13.7], "240 to 260": [5.0, 0.019, 0.8, 0.11, 14.1], "260 to 280": [4.0, 0.011, 0.4, 0.09, 7.7], "280 to 300": [3.0, 0.008, 0.2, 0.06, 5.7], "300 to 320": [0.6, 0.002, 0.0, 0.03, 1.1]}}, "dielectric_response": {"method": "Perturbation theory in r²SCAN+rVV10 by our DFT code, on one shifted k-point, with the ions' part from the harmonic modes at Γ. One soft mode can dominate that part in a cell, so these are medians over cells 1, 2, 3, 4 and 5.", "known_error": "These weren't checked against measurements, and defect levels in a quenched cell's gap can inflate them. In 99 chalcogenide cells the electronic constant was a median 6% above that of a method in VASP, and the static one 9%. In cells 1, 2, 3, 4 and 5, the program warned that the k-points may be too few for this response.", "electronic_dielectric_constant": 11.7, "static_dielectric_constant": 20.0, "mean_born_charges_e": {"Ge": 2.19, "Se": -1.7, "Te": -0.65}}, "run_times": ["r²SCAN+rVV10 relaxation, perturbation theory with a field and Allen–Feldman sums in our DFT code, 5 runs (100 atoms): 1,241 to 2,730 s each on 16 vCPUs (AMD EPYC).", "r²SCAN+rVV10 relaxation, perturbation theory and Allen–Feldman sums in our DFT code (100 atoms): 967 s on 16 vCPUs (AMD EPYC)."]}